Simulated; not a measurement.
{"formula": "Ca6AsP2Cl3", "space_group": "C2/m", "property": "band gap", "method": {"name": "HSE06, without phonons or spin–orbit coupling, but for the values that name the coupling", "program": "dft", "known_error": "In our tests on 150 semiconductors to which it gave 1 to 4 eV, HSE06 missed the measured gap by 0.3 eV on average, and was up to about 1 eV too narrow in ionic ones."}, "notes": ["Coordinates of k are in the reciprocal axes of the conventional cell."], "values": {"band_gap_eV": 2.16, "gap_type": "indirect", "valence_top_at": "Γ", "conduction_bottom_at": "zone-boundary point k = (0.5, 0.5, −0.5)", "least_direct_gap_eV": 2.41, "least_direct_gap_at": "Γ", "band_gap_with_spin_orbit_eV": 2.12}, "structure": {"cell": {"a": 7.259, "b": 12.578, "c": 7.102, "beta": 109.9}, "sites": [["Ca", "4i", 0.266, 0, 0.7818], ["Ca", "8j", 0.2417, 0.1693, 0.2177], ["As", "2a", 0, 0, 0], ["P", "4g", 0, 0.3335, 0], ["Cl", "2d", 0, 0.5, 0.5], ["Cl", "4h", 0, 0.1687, 0.5]], "relaxed_in": "r²SCAN+rVV10", "starting_structure": "a calculated one from the Alexandria database"}, "ground_state": {"method": "r²SCAN+rVV10", "program": "dft", "energy_above_hull_meV_per_atom": 23, "band_gap_eV": 1.67, "magnetic_order": "none"}, "notes_on_the_results": {"notes": ["The gap with spin–orbit coupling is HSE06's, less the 0.04 eV that the coupling takes from the gap in r²SCAN on this structure."]}, "run_times": {"this_property": ["HSE06 single point with band energies (12 atoms, 36 k-points, bands at 4 k-points): 22 s on 16 vCPUs (Intel Xeon).", "r²SCAN single point, 2 runs (12 atoms): 6 s (36 k-points) and 14 s (135 k-points) on 4 vCPUs (AMD EPYC).", "r²SCAN single point with band energies (12 atoms, 36 k-points, bands at 79 k-points): 14 s on 16 vCPUs (Intel Xeon).", "r²SCAN single point with band energies, 2 runs (12 atoms, 36 k-points): 7 s (bands at 8 k-points) and 10 s (bands at 33 k-points) on 4 vCPUs (AMD EPYC).", "r²SCAN+SOC single point with band energies (12 atoms, 36 k-points, with a search for the band edges over many further k-points): 17 s on 16 vCPUs (Intel Xeon).", "Together these used 17 vCPU-minutes.", "Of these, the runs added for a study of the band edges with spin–orbit coupling (methods run: r²SCAN, r²SCAN+SOC) used 11 vCPU-minutes.", "A calculation may also rest on runs that weren't added for it."]}}